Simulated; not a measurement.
{"material": "amorphous Fe₄₁Ni₃₀B₂₂Zr₇", "nominal_atomic_percent": {"B": 22.0, "Fe": 41.0, "Ni": 30.0, "Zr": 7.0}, "how_its_cells_were_made": "The learned potential PET-OMat-S 1.0 cooled 4 melts of about 100 atoms (starting temperature 2600 to 2800 K) at 70 to 78 K/ps, with its pressure corrected to DFT's, to 45% of their starting temperature, and then to 300 K in a few ps. VASP, in r²SCAN at one k-point, with collinear spin from a ferromagnetic start, then relaxed each glass's atoms and volume at 0 K. So fast a quench leaves more disorder than a real glass has, and the composition may really crystallise or unmix.", "cell": "Number 2 of 4. One cell's values scatter about the glass's.", "atoms_in_the_cell": {"B": 22, "Fe": 41, "Ni": 30, "Zr": 7}, "structure": {"method": "A learned potential's quench, relaxed in r²SCAN by VASP.", "cubic_cell_side_angstrom": 10.233, "positions_angstrom": {"B": [[2.85, 8.35, 3.04], [7.11, 3.91, 7.9], [8.33, 4.1, 2.97], [1.81, 1.67, 7.95], [9.48, 3.14, 6.15], [3.23, 3.52, 0.38], [0.56, 6.45, 4.21], [1.26, 4.68, 3.68], [0.02, 9.67, 2.82], [3.93, 5.4, 2.85], [5.05, 1.7, 2.34], [5.49, 9.6, 5.33], [2.96, 4.2, 6.57], [8.16, 0.34, 8.47], [4.17, 0.39, 1.46], [8.58, 8.35, 5.7], [1.01, 8.07, 7.6], [7.22, 5.87, 0.8], [6.88, 4.44, 1.86], [9.14, 2.36, 0.85], [2.81, 5.14, 9.91], [9.93, 4.74, 9.04]], "Fe": [[2.54, 6.46, 3.77], [9.61, 9.33, 7.31], [1.02, 3.09, 4.98], [2.31, 1.23, 10.04], [8.99, 4.97, 7.05], [4.62, 8.6, 1.88], [5.59, 7.63, 6.32], [6.84, 2.61, 3.03], [7.96, 5.61, 9.09], [8.83, 2.41, 4.41], [4.22, 0.03, 3.67], [3.05, 3.35, 8.54], [0.97, 3.37, 0.02], [6.23, 7.23, 8.73], [8.4, 1.36, 6.72], [2.76, 7.04, 1.34], [8.79, 4.4, 0.77], [8.66, 2.98, 8.98], [9.9, 6.91, 8.63], [4.9, 3.54, 6.88], [4.21, 7.98, 4.49], [9.44, 4.8, 4.58], [2.34, 4.71, 1.79], [2.95, 1.94, 6.03], [10.22, 5.64, 2.37], [0.4, 1.07, 1.25], [3.98, 5.88, 8.02], [6.42, 0.19, 1.92], [9.01, 10.13, 4.81], [3.98, 1.11, 8.15], [6.51, 1.99, 8.39], [1.53, 5.33, 5.72], [2.37, 7.39, 9.08], [6.76, 7.91, 0.91], [0.85, 5.92, 0.19], [10.19, 6.97, 6.18], [7.1, 9.61, 6.77], [2.0, 9.84, 7.87], [0.64, 1.12, 3.78], [2.17, 9.92, 2.04], [1.55, 5.34, 8.08]], "Ni": [[6.36, 5.47, 7.01], [3.19, 4.11, 4.32], [8.17, 8.66, 9.25], [4.63, 2.02, 0.28], [6.8, 0.71, 4.4], [7.91, 6.1, 2.72], [2.63, 7.48, 6.59], [4.81, 3.76, 2.08], [7.82, 6.43, 5.23], [0.53, 1.15, 6.31], [7.02, 2.51, 0.72], [5.51, 6.16, 1.98], [4.27, 8.52, 8.12], [8.64, 1.05, 2.54], [4.07, 5.78, 5.72], [7.99, 7.33, 7.29], [5.51, 1.23, 6.32], [8.98, 6.97, 0.7], [4.52, 7.11, 10.15], [0.03, 1.08, 8.8], [4.88, 2.39, 4.34], [0.86, 7.87, 2.43], [8.36, 0.61, 0.14], [3.26, 9.35, 10.15], [7.27, 3.34, 6.0], [8.68, 9.02, 1.83], [0.59, 3.27, 7.61], [3.77, 9.77, 6.21], [10.23, 3.23, 2.51], [9.34, 7.8, 3.93]], "Zr": [[5.98, 4.95, 4.29], [1.46, 9.11, 4.96], [5.52, 4.48, 9.8], [0.47, 8.97, 10.2], [2.65, 2.24, 2.55], [5.82, 9.93, 9.63], [6.77, 8.33, 3.72]]}}, "density": {"method": "The volume that VASP's r²SCAN gave after the learned potential's quench.", "known_error": "Against 31 measured amorphous metals it was 3% high on average, and its root-mean-square error in a change was 9%.", "g_per_cm3": 7.64}}